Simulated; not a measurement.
{"formula": "Cs2Au2SnS4", "space_group": "Fddd", "property": "Mössbauer parameters", "of": {"nucleus": "197Au"}, "method": {"name": "r²SCAN+rVV10", "program": "dft", "known_error": "Those of linear gold(I) were 11 to 38% too small, and those of square-planar gold(III) up to 1.9 mm/s off, most of all where the measured one is near zero."}, "notes": ["Spin–orbit coupling is left out, which can move the gradients at and beside Au and Sn. In our tests it moved some heavy elements' by next to nothing, and Bi's in Bi₂Se₃ by over half.", "The line was fitted to shifts from −1.47 to +2.45 mm/s, so one outside that range may be further off.", "The remaining notes are on the crystal's structure and ground state.", "The gap in r²SCAN+rVV10 is typically 20 to 30% too narrow, by our tests.", "With spin–orbit coupling a gap in r²SCAN+rVV10 is usually too narrow, so it needn't be nearer the real one than the gap without."], "values": {"sites": {"Au": {"isomer_shift_mm_per_s": null, "quadrupole_splitting_mm_per_s": -5.82, "Vzz_1e21_V_per_m2": -53.8, "asymmetry": 0.35, "Vzz_axis": "towards a neighbouring S"}}}, "structure": {"origin_choice": 2, "cell": {"a": 6.146, "b": 14.191, "c": 24.404}, "sites": [["Cs", "16g", 0.125, 0.125, 0.3075], ["Au", "16g", 0.125, 0.125, 0.5605], ["Sn", "8a", 0.125, 0.125, 0.125], ["S", "32h", 0.0851, 0.2719, 0.4344]], "relaxed_in": "r²SCAN+rVV10", "starting_structure": "a measured one from the Crystallography Open Database"}, "ground_state": {"method": "r²SCAN+rVV10", "program": "dft", "energy_above_hull_meV_per_atom": 0, "magnetic_order": "none"}, "notes_on_the_results": {"notes": ["The parameters are for atoms at rest. Velocities are for the γ ray of 77.3 keV. The splitting has the sign of eQVzz, for the ground level's tabulated quadrupole moment Q of +547 mb (Stone, IAEA, INDC(NDS)-0833, 2021).", "At Au the isomer shift comes out as +2.61 mm/s.", "By Löwdin's projections in the DFT code, Au's d orbitals hold 9.66 electrons, and dxy + dx²−y² − (dxz + dyz)/2 − dz² is +0.24, with z along the axis of Vzz. These counts move charge from anions to cations, so they compare only between sites with like neighbours, and to about 0.03 electron. A positive imbalance makes Vzz more positive, but uneven p orbitals, which aren't counted, often outweigh it.", "The isomer shift is against a source in Pt, from the density at the nucleus by a straight line that is fitted to the measured shifts of 12 sites. It misses those by nearly a fifth of their range, so the shift isn't given as a value."]}, "run_times": {"this_property": ["r²SCAN+rVV10 single point with electric field gradients (18 atoms, 80 k-points): 57 s on 4 vCPUs (Intel Xeon).", "r²SCAN+rVV10 single point (18 atoms, 80 k-points): 23 s on 16 vCPUs (AMD EPYC).", "Together these used 9.9 vCPU-minutes."]}}